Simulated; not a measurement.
{"formula": "Ba2CuAuO4", "space_group": "P4/mmm", "property": "band gap", "method": {"name": "HSE06, without phonons or spin–orbit coupling", "program": "dft", "known_error": "In our tests HSE06 and r²SCAN disagreed on which magnets are half-metals, as on Co₂MnSi and Co₂FeSi, and we have no test of one spin's gap against measurement."}, "notes": ["HSE06 exaggerates a metal's splitting of the spins, and can make a half-metal of one that really has no such gap, or no moments.", "The calculation keeps the crystal's symmetry, so it could miss a gap that needs orbitals or charges to order, or atoms to pair.", "The remaining notes are on the crystal's structure and ground state.", "r²SCAN binds monovalent Cu in oxides too weakly against divalent Cu and the metal, by about 0.1 eV for each Cu atom in our test against measurement. So it makes Cu₂O unstable against CuO and Cu, though the real one is stable.", "Without a U, r²SCAN can turn an insulating oxide or halide with moments into a metal.", "r²SCAN can give a metal moments that are too large, or that the real one lacks, and can choose the wrong order."], "caution": "Some of these results are doubtful; see the notes after them.", "structure": {"cell": {"a": 3.826, "c": 9.207}, "sites": [["Ba", "2g", 0, 0, 0.2177], ["Cu", "1c", 0.5, 0.5, 0], ["Au", "1d", 0.5, 0.5, 0.5], ["O", "2f", 0, 0.5, 0], ["O", "2h", 0.5, 0.5, 0.2865]], "relaxed_in": "r²SCAN", "starting_structure": "a calculated one, made by putting other elements into a structure from the Materials Project or the Crystallography Open Database and relaxing it with the learned potential PET-OMat"}, "values": {"band_gap_eV": 0.0, "gap_of_one_spin_eV": 1.08, "sizes_of_the_largest_moments_within_atomic_spheres_μB": {"Cu": 0.55, "O": 0.18, "Au": 0.12}}, "ground_state": {"method": "r²SCAN", "program": "dft", "energy_above_hull_meV_per_atom": 34, "band_gap_eV": 0.0, "band_gap_with_spin_orbit_eV": 0.0, "magnetic_order": "ferromagnetic", "kind_of_order_is_decided_in_this_method": false}, "notes_on_the_results": {"notes": ["It is a half-metal in HSE06: the majority spin has a gap of 1.08 eV, with the Fermi level about 0.5 eV above the gap's lower edge.", "In r²SCAN it isn't a half-metal.", "HSE06's run for the gap ends with other moments than the ground state's: the net moment per formula unit goes from 0.64 to 0.00 μB and the moment on one Cu goes from 0.09 to 0.55 μB.", "The remaining notes are on the crystal's structure and ground state.", "The magnetic order is undecided, since the lowest states are too close to rank with confidence."]}, "run_times": {"this_property": ["HSE06 single point with band energies (8 atoms, 147 k-points, bands at 8 k-points, spin-polarised): 7.8 min on 16 vCPUs (AMD EPYC).", "PBEsol+U single point (8 atoms, 16 k-points, spin-polarised): 8 s on 4 vCPUs (AMD EPYC).", "HSE06 single point (8 atoms, 147 k-points, spin-polarised): 3.1 min on 16 vCPUs (AMD EPYC).", "Together these used 2.9 vCPU-hours."]}}